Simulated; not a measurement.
{"formula": "Pd4Au3Sb2", "space_group": "C2/m", "property": "orbital make-up of the electronic states", "method": {"name": "r²SCAN, with Löwdin's projections of the states", "program": "our DFT code", "known_error": "In our tests on 61 crystals, our DFT code and VASP agreed within 0.05 eV on a centre and 1 point on a share nine times in ten, but another choice of orbitals often changes a share by 10 to 60% of itself, and typically moves a centre by 0.1 eV, or by 0.3 for an early metal's d and 0.7 for a metal's p."}, "notes": ["Our DFT code projects the states on free atoms' orbitals, made orthogonal by Löwdin's method, and our own script averages over energy, so counts and shares are approximate.", "A shell's centre is the mean energy of the middle 80% of its filled states, over all its element's atoms, and its marks are the means around their 10% and 90% points. Its count includes its share of the bonds, so a formally empty shell has one too.", "Energies are from the Fermi level, and states are counted down to −12 eV, or −17 for Sb 5s and Sb 5p. A shell may have gaps between its marks, so its centre is a mean and needn't be a level. Weight in a distant band can pull a mark far out, and the centre too.", "Densities of states are of both spins, and are converged to about 5%, except beside narrow peaks and in dips. Those at the Fermi level are averaged over about 0.1 eV, so beside a steep edge they take in its tail.", "The rest of the states lies in shells that aren't named, such as most elements' outer s, or in no orbital, as between the atoms. Most metals' empty p shells aren't projected on, so their neighbours' counts and shares take in part of that weight.", "These states are calculated without spin–orbit coupling, which would split Au 5d and Sb 5p."], "values": {"filled_shells": {"Pd 4d": {"electrons_per_atom": 9.4, "centre_eV": -2.93, "lower_mark_eV": -5.3, "upper_mark_eV": -1.4}, "Au 5d": {"electrons_per_atom": 9.7, "centre_eV": -4.47, "lower_mark_eV": -6.0, "upper_mark_eV": -2.3}, "Sb 5s": {"electrons_per_atom": 1.7, "centre_eV": -9.83, "lower_mark_eV": -11.3, "upper_mark_eV": -2.0}, "Sb 5p": {"electrons_per_atom": 3.3, "centre_eV": -4.45, "lower_mark_eV": -6.9, "upper_mark_eV": -0.7}}, "states_at_the_fermi_level_per_eV_per_atom": 0.29, "mean_states_per_eV_per_atom_in_ranges_from_the_fermi_level": {"−1.5 to 0 eV": 0.54, "−0.3 to 0 eV": 0.35, "0 to 0.3 eV": 0.3, "0 to 1.5 eV": 0.31}, "shares_at_the_fermi_level_percent": {"Pd 4d": 33, "Sb 5p": 29, "Au 5d": 10, "Sb 5s": 5, "the rest": 23}, "states_at_the_fermi_level_per_eV_per_atom_of_its_element": {"Pd 4d": 0.22, "Au 5d": 0.091, "Sb 5s": 0.065, "Sb 5p": 0.38}}, "structure": {"cell": {"a": 7.863, "b": 4.557, "c": 8.741, "beta": 90.25}, "sites": [["Pd", "4i", 0, 0, 0.6734], ["Pd", "4i", 0.3337, 0, 0.8736], ["Au", "2a", 0, 0, 0], ["Au", "4i", 0.3331, 0, 0.5395], ["Sb", "4i", 0.333, 0, 0.209]], "relaxed_in": "r²SCAN", "starting_structure": "a calculated one from the Alexandria database"}, "ground_state": {"method": "r²SCAN", "program": "our DFT code", "energy_above_hull_meV_per_atom": 81, "magnetic_order": "none"}, "notes_on_the_results": {"notes": ["Within 1.5 eV of the Fermi level the density of states, per eV and atom and averaged over about 0.1 eV, is highest (1.09) at the lower end of that range. Within 1.5 eV of the Fermi level it is lowest (0.26) at +1.10 eV.", "The remaining notes are on the crystal's structure and ground state.", "The crystal's structure is within 0.1 Å of space group P-3m1."]}, "run_times": {"this_property": ["Our DFT code, r²SCAN single point with density of states (9 atoms, 324 k-points, 2,312-point k-mesh for the density of states): 52 s on 16 vCPUs (Intel Xeon)."]}}